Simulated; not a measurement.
{"formula": "Sr2Pd7Al12", "space_group": "P-6", "property": "Bader charges", "method": {"name": "r²SCAN, with Bader's analysis of the density", "program": "our DFT code", "known_error": "In our tests on over 100 crystals, our DFT code's and VASP's mean charges of an element differed by 0.01 e in the median, and by about 0.3 e at most, in perchlorates, where our DFT code's match a calculation with all the electrons."}, "notes": ["Sites are numbered by element in the order of the structure's list, and are given only where an element's atoms differ by 0.05 e or more.", "A Bader charge is not an oxidation state: in a salt it's usually smaller, and in an alloy it also counts how the atoms share the space.", "Our own script averages the atoms' charges, and gives any maximum of the density on a bond between two like atoms of a non-metal or metalloid to those atoms.", "Electrons between the atoms, as in an electride, count as an atom's unless the density has a maximum there."], "structure": {"cell": {"a": 9.977, "c": 4.214}, "sites": [["Sr", "1a", 0, 0, 0], ["Sr", "1d", "1/3", "2/3", 0.5], ["Pd", "1e", "2/3", "1/3", 0], ["Pd", "3j", 0.0129, 0.4569, 0], ["Pd", "3k", 0.2533, 0.249, 0.5], ["Al", "3j", 0.1543, 0.7685, 0], ["Al", "3j", 0.3788, 0.2098, 0], ["Al", "3k", 0.0124, 0.2803, 0.5], ["Al", "3k", 0.5497, 0.4143, 0.5]], "relaxed_in": "r²SCAN", "starting_structure": "a calculated one from the Alexandria database"}, "values": {"mean_charges_e": {"Sr": 1.35, "Pd": -2.74, "Al": 1.38}, "charges_of_unlike_sites_e": {"Pd1": -2.77, "Pd2": -2.34, "Pd3": -3.13, "Al1": 1.23, "Al2": 1.57, "Al3": 1.25, "Al4": 1.46}, "mean_basin_volumes_Å3": {"Sr": 18.1, "Pd": 29.6, "Al": 10.0}}, "ground_state": {"method": "r²SCAN", "program": "our DFT code", "energy_above_hull_meV_per_atom": 9, "magnetic_order": "none"}, "run_times": {"this_property": ["Our DFT code, r²SCAN single point with Bader charges (21 atoms, 300 k-points): 33 s on 16 vCPUs (AMD EPYC)."]}}